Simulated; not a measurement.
{"formula": "Ba6TeSe3S2", "space_group": "C2/m", "property": "electric field gradients and quadrupole couplings", "method": {"name": "r²SCAN+rVV10", "program": "dft", "known_error": "In our tests on 74 crystals, 83 quadrupole couplings of various elements lay typically 10% from the measured ones, and within 25% four times in five, though small ones can be far off."}, "notes": ["The gradients are for atoms at rest. Vzz is the tensor's principal value of largest size. A coupling is the size of eQVzz/h, for the isotope's tabulated quadrupole moment Q (Stone, IAEA, INDC(NDS)-0833, 2021). A site's number counts its element's sites in the structure's order.", "Spin–orbit coupling is left out, which can move the gradients at and beside Te. In our tests it moved some heavy elements' by next to nothing, and Bi's in Bi₂Se₃ by over half.", "The remaining notes are on the crystal's structure and ground state.", "The gap in r²SCAN+rVV10 is typically 20 to 30% too narrow, by our tests.", "With spin–orbit coupling a gap in r²SCAN+rVV10 is usually too narrow, so it needn't be nearer the real one than the gap without."], "values": {"sites": {"Ba1": {"Vzz_1e21_V_per_m2": 0.58, "asymmetry": 0.2, "isotope": "137Ba", "quadrupole_coupling_size_MHz": 3.34, "highest_NQR_line_MHz": 1.68}, "Ba2": {"Vzz_1e21_V_per_m2": -3.09, "asymmetry": 0.08, "isotope": "137Ba", "quadrupole_coupling_size_MHz": 17.6, "highest_NQR_line_MHz": 8.82}, "Ba3": {"Vzz_1e21_V_per_m2": 2.51, "asymmetry": 0.21, "isotope": "137Ba", "quadrupole_coupling_size_MHz": 14.3, "highest_NQR_line_MHz": 7.22}, "Te": {"Vzz_1e21_V_per_m2": 1.79, "asymmetry": 0.25}, "Se1": {"Vzz_1e21_V_per_m2": 2.57, "asymmetry": 0.36}, "Se2": {"Vzz_1e21_V_per_m2": -1.39, "asymmetry": 0.62}, "S": {"Vzz_1e21_V_per_m2": -0.28, "asymmetry": 0.67, "Vzz_axis": "at 29° to its shortest bond (to Ba)", "isotope": "33S", "quadrupole_coupling_size_MHz": 0.464, "highest_NQR_line_MHz": 0.249}}}, "structure": {"cell": {"a": 20.36, "b": 4.671, "c": 9.36, "beta": 103.25}, "sites": [["Ba", "4i", 0.1692, 0, 0.5786], ["Ba", "4i", 0.1714, 0, 0.0923], ["Ba", "4i", 0.4971, 0, 0.7367], ["Te", "2a", 0, 0, 0], ["Se", "2c", 0, 0, 0.5], ["Se", "4i", 0.3349, 0, 0.169], ["S", "4i", 0.3315, 0, 0.6632]], "relaxed_in": "r²SCAN+rVV10", "starting_structure": "a calculated one from the Alexandria database"}, "ground_state": {"method": "r²SCAN+rVV10", "program": "dft", "energy_above_hull_meV_per_atom": 25, "magnetic_order": "none"}, "notes_on_the_results": {"notes": ["By Löwdin's projections, S's p orbital along the axis of Vzz holds 1.63 electrons, and the two across it 1.62 each on average. These counts move charge from anions to cations, so they compare only between sites with like neighbours, and to about 0.03 electron. In our tests an imbalance of under 0.2 electron followed the gradient poorly."]}, "run_times": {"this_property": ["r²SCAN+rVV10 single point with electric field gradients (12 atoms, 96 k-points): 14 s on 16 vCPUs (AMD EPYC).", "r²SCAN+rVV10 single point (12 atoms, 96 k-points): 21 s on 16 vCPUs (AMD EPYC).", "Together these used 9.3 vCPU-minutes."]}}